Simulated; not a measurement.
{"formula": "Tl2InBr3", "space_group": "R-3c", "property": "orbital make-up of the electronic states", "method": {"name": "r²SCAN+rVV10, with Löwdin's projections of the states", "program": "our DFT code", "known_error": "In our tests on 61 crystals, our DFT code and VASP agreed within 0.05 eV on a centre and 1 point on a share nine times in ten, but another choice of orbitals often changes a share by 10 to 60% of itself, and typically moves a centre by 0.1 eV, or by 0.3 for an early metal's d and 0.7 for a metal's p."}, "notes": ["Our DFT code projects the states on free atoms' orbitals, made orthogonal by Löwdin's method, and our own script averages over energy, so counts and shares are approximate.", "A shell's centre is the mean energy of the middle 80% of its filled states, over all its element's atoms, and its marks are the means around their 10% and 90% points. Its count includes its share of the bonds, so a formally empty shell has one too.", "Energies are from the valence-band top, and states are counted down to −17 eV. A shell may have gaps between its marks, so its centre is a mean and needn't be a level. Weight in a distant band can pull a mark far out, and the centre too.", "The shares of the highest filled and the lowest empty state are means over any states that are degenerate with them. Those within 0.3 eV can differ, since a flatter band nearby can outweigh that state.", "The rest of the states lies in shells that aren't named, such as most elements' outer s, or in no orbital, as between the atoms.", "These states are calculated without spin–orbit coupling, which would split Br 4p, In 5p and Tl 6p.", "The remaining notes are on the crystal's structure and ground state.", "Without spin–orbit coupling, the gap in r²SCAN+rVV10 of a halide of Tl or Pb is typically about 10% too narrow.", "With spin–orbit coupling a gap in r²SCAN+rVV10 is usually too narrow, so it needn't be nearer the real one than the gap without."], "values": {"filled_shells": {"Tl 6s": {"electrons_per_atom": 1.9, "centre_eV": -4.84, "lower_mark_eV": -6.1, "upper_mark_eV": -1.7}, "Tl 6p": {"electrons_per_atom": 0.8, "centre_eV": null, "lower_mark_eV": null, "upper_mark_eV": -2.3}, "In 5s": {"electrons_per_atom": 1.9, "centre_eV": -3.12, "lower_mark_eV": -5.3, "upper_mark_eV": -0.8}, "In 5p": {"electrons_per_atom": 0.9, "centre_eV": null, "lower_mark_eV": null, "upper_mark_eV": -2.1}, "Br 4p": {"electrons_per_atom": 5.3, "centre_eV": -2.99, "lower_mark_eV": -4.8, "upper_mark_eV": -1.6}}, "shares_within_0.3_eV_of_the_valence_band_top_percent": {"Br 4p": 50, "In 5s": 40, "Tl 6s": 6, "Tl 6p": 2, "In 5p": 2, "the rest": 1}, "shares_within_0.3_eV_of_the_conduction_band_bottom_percent": {"Tl 6p": 54, "In 5p": 28, "Br 4p": 3, "Tl 6s": 1, "In 5s": 1, "the rest": 14}, "shares_of_the_highest_filled_state_percent": {"Br 4p": 53, "In 5s": 39, "Tl 6s": 7}, "shares_of_the_lowest_empty_state_percent": {"Tl 6p": 56, "In 5p": 29, "Br 4p": 1, "the rest": 14}}, "structure": {"cell": {"a": 7.712, "c": 24.691}, "sites": [["Tl", "12c", 0, 0, 0.1675], ["In", "6b", 0, 0, 0], ["Br", "18e", 0.3383, 0, 0.25]], "relaxed_in": "r²SCAN+rVV10", "starting_structure": "a calculated one from the Alexandria database"}, "ground_state": {"method": "r²SCAN+rVV10", "program": "our DFT code", "energy_above_hull_meV_per_atom": 56, "magnetic_order": "none"}, "notes_on_the_results": {"notes": ["Part of Tl 6p lies far down, among the s bands, which pull its lower mark down to −15.3 eV, and can pull its centre too, which comes out at −5.12 eV, so neither is given as a value.", "Part of In 5p lies far down, among the s bands, which pull its lower mark down to −15.3 eV, and can pull its centre too, which comes out at −4.99 eV, so neither is given as a value."]}, "run_times": {"this_property": ["Our DFT code, r²SCAN+rVV10 single point with density of states (12 atoms, 4×4×4 k-mesh, 9×9×9 k-mesh for the density of states): 31 s on 16 vCPUs (Intel Xeon)."]}}